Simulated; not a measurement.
{"formula": "BiCrF5", "space_group": "C2/c", "property": "magnetic ground state among collinear orders", "method": {"name": "r²SCAN+U (U = 1 eV on Cr)", "program": "dft", "known_error": "On oxides and halides with a U in our tests, it told rightly whether a magnet has a net moment or is an antiferromagnet in 158 of 184, missed measured ordered moments by 0.3 μB on average, and gave an order to 10 of 11 that really have none. Its competing phases and elements may have used any of our builds. Put on one zero, their energies agreed within 0.13 meV per atom in nine of ten, but about one magnetic run in fifty ended in another state."}, "notes": ["The moments are spins alone, and a site's is that within a sphere whose radius is about 0.4 of its atom's shortest bond.", "The values with spin–orbit coupling rest on a further run, with no atom moved and the spins started along c. All the others leave it out.", "In our tests on five chlorides and bromides, the gap in r²SCAN with a U was up to 1.5 eV too narrow. We have tested no fluoride, whose gap may be several eV too narrow.", "With spin–orbit coupling a gap in r²SCAN+U is usually too narrow, so it needn't be nearer the real one than the gap without."], "caution": "Some of these results are doubtful; see the notes after them.", "structure": {"cell": {"a": 9.121, "b": 7.379, "c": 7.493, "beta": 113.82}, "sites": [["Bi", "4e", 0, 0.4485, 0.25], ["Cr", "4a", 0, 0, 0], ["F", "4e", 0, 0.0986, 0.25], ["F", "8f", 0.0011, 0.3264, 0.945], ["F", "8f", 0.2351, 0.0117, 0.6198]], "relaxed_in": "r²SCAN+U (U = 1 eV on Cr)", "starting_structure": "a calculated one from the Alexandria database"}, "values": {"magnetic_order": "antiferromagnetic", "kind_of_order_is_decided_in_this_method": true, "net_moment_μB_per_formula_unit": 0.0, "site_moments_μB": {"Cr": [3.09, -3.09]}, "with_spin_orbit": {"sizes_of_spin_moments_μB": {"Cr": 3.08}}, "without_it_on_the_same_k_points": {"sizes_of_spin_moments_μB": {"Cr": 3.09}}, "list_of_orders": [{"order": "the ground state's order (spins opposed in all of the Cr–Cr pairs at 3.75 Å and half at 5.87 Å)", "energy_meV_per_magnetic_atom": -1.6}, {"order": "spins opposed in all of the Cr–Cr pairs at 3.75 Å and none at 5.87 Å", "energy_meV_per_magnetic_atom": -1.2}, {"order": "spins opposed in all of the Cr–Cr pairs at 3.75 Å and all at 5.87 Å", "energy_meV_per_magnetic_atom": -1.2}, {"order": "spins opposed in half of the Cr–Cr pairs at 3.75 Å and half at 5.87 Å", "energy_meV_per_magnetic_atom": -1.1}, {"order": "parallel spins", "energy_meV_per_magnetic_atom": 0}]}, "ground_state": {"method": "r²SCAN+U", "program": "dft", "energy_above_hull_meV_per_atom": 136}, "notes_on_the_results": {"notes": ["By their coarse meshes of k-points, the list's energies can be several meV off.", "Spins are opposed in all of the Cr–Cr pairs at 3.75 Å. The spins form alternating (1 1 −2) layers, 3.3 Å apart.", "This is the lowest state found from ten collinear starts. The list's distances and energies, per Cr, are from rougher runs with fewer k-points, on the structure relaxed from parallel spins. With the two compared states relaxed and with the full k-points, this state lies 1.6 meV per Cr below parallel spins. The list leaves out further states, from −0.7 up.", "The electrons with a U may settle in several states, and this is the lowest that a search found in this cell."]}}